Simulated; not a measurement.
{"formula": "KLi3PbO4", "space_group": "P-1", "property": "electric field gradients and quadrupole couplings", "method": {"name": "r²SCAN", "program": "dft", "known_error": "In our tests on 74 crystals, 83 quadrupole couplings of various elements lay typically 10% from the measured ones, and within 25% four times in five, though small ones can be far off."}, "notes": ["The gradients are for atoms at rest. Vzz is the tensor's principal value of largest size. A coupling is the size of eQVzz/h, for the isotope's tabulated quadrupole moment Q (Stone, IAEA, INDC(NDS)-0833, 2021). A site's number counts its element's sites in the structure's order.", "Spin–orbit coupling is left out, which can move the gradients at and beside Pb. In our tests it moved some heavy elements' by next to nothing, and Bi's in Bi₂Se₃ by over half.", "We haven't compared a gradient at Pb with measurement, so the known error doesn't cover it.", "The remaining notes are on the crystal's structure and ground state.", "The gap in r²SCAN is typically 20 to 30% too narrow, by our tests."], "caution": "Some of these results are doubtful; see the notes after them.", "values": {"sites": {"K": {"Vzz_1e21_V_per_m2": 1.7, "asymmetry": 0.24, "isotope": "39K", "quadrupole_coupling_size_MHz": 2.48, "highest_NQR_line_MHz": 1.25}, "Li1": {"Vzz_1e21_V_per_m2": 0.136, "asymmetry": 0.09, "Vzz_axis": "at 74° to its shortest bond (to O)", "isotope": "7Li", "quadrupole_coupling_size_MHz": 0.131, "highest_NQR_line_MHz": 0.066}, "Li2": {"Vzz_1e21_V_per_m2": -0.124, "asymmetry": 0.9, "Vzz_axis": "at 14° to its shortest bond (to O)", "isotope": "7Li", "quadrupole_coupling_size_MHz": 0.12, "highest_NQR_line_MHz": 0.068}, "Li3": {"Vzz_1e21_V_per_m2": 0.12, "asymmetry": 0.91, "Vzz_axis": "at 44° to its shortest bond (to O)", "isotope": "7Li", "quadrupole_coupling_size_MHz": 0.116, "highest_NQR_line_MHz": 0.066}, "Pb": {"Vzz_1e21_V_per_m2": -18.5, "asymmetry": 0.71}, "O1": {"Vzz_1e21_V_per_m2": 12.7, "asymmetry": 0.11, "isotope": "17O", "quadrupole_coupling_size_MHz": 7.84, "highest_NQR_line_MHz": 2.35}, "O2": {"Vzz_1e21_V_per_m2": 9.27, "asymmetry": 0.05, "isotope": "17O", "quadrupole_coupling_size_MHz": 5.74, "highest_NQR_line_MHz": 1.72}, "O3": {"Vzz_1e21_V_per_m2": 11.8, "asymmetry": 0.16, "isotope": "17O", "quadrupole_coupling_size_MHz": 7.32, "highest_NQR_line_MHz": 2.18}, "O4": {"Vzz_1e21_V_per_m2": 7.47, "asymmetry": 0.84, "isotope": "17O", "quadrupole_coupling_size_MHz": 4.62, "highest_NQR_line_MHz": 1.26}}}, "structure": {"cell": {"a": 5.934, "b": 5.919, "c": 6.942, "alpha": 71.9, "beta": 73.08, "gamma": 88.25}, "sites": [["K", "2i", 0.011, 0.4888, 0.25], ["Li", "2i", 0.1279, 0.0514, 0.0927], ["Li", "2i", 0.1644, 0.0661, 0.5531], ["Li", "2i", 0.4607, 0.6834, 0.8452], ["Pb", "2i", 0.4936, 0.2435, 0.7037], ["O", "2i", 0.1719, 0.8807, 0.3657], ["O", "2i", 0.2328, 0.9397, 0.8327], ["O", "2i", 0.3281, 0.3446, 0.9702], ["O", "2i", 0.3615, 0.3622, 0.4353]], "relaxed_in": "r²SCAN", "starting_structure": "a measured one from the Crystallography Open Database"}, "ground_state": {"method": "r²SCAN", "program": "dft", "energy_above_hull_meV_per_atom": 0, "magnetic_order": "none"}, "notes_on_the_results": {"notes": ["Where the asymmetry is near 1, Vzz's sign and axis say little."]}, "run_times": {"this_property": ["r²SCAN single point with electric field gradients (18 atoms, 200 k-points): 12 s on 16 vCPUs (AMD EPYC)."]}}